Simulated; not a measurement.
{"series": "A molecule breaks one of a surface atom's bonds (the etchant: H₂O; the proton's relay: none; the surface: Si(110), with one H on each top Si atom; the site: 1; the atom's end groups at first: (OH); the kind of bond: one to the solid; the earlier steps' gas: H₂O)", "what_changes": "the number of earlier steps on that atom, and where an atom has unlike bonds the one that breaks", "about": "These values are gathered from the members' own records, and the series may have further members that aren't given here. A pair of members is compared in the methods that have both. The methods disagree on it if two put it in opposite orders, each by more than any stated margin, and it's otherwise too close to tell if one is within that margin. Signs are counted likewise. A percentage is null where the mean size is within the margin. Agreement between methods doesn't show that they're right.", "quantities": [{"quantity": "the barrier from the lowest earlier minimum on the surface to the saddle, in eV", "methods_and_checks": ["Plane-wave PAW DFT on slabs in VASP 6.6.1, with no zero-point terms. A learned potential proposed the structures, r²SCAN+rVV10 converged them, and any other method is a single point on those. Where 17 saddles from the same search were set against experiments, mostly for small molecules on silicon and metals, r²SCAN+rVV10's energy from the gas was off by 0.38 eV on average (70% of their mean size), and too low in 16. Against seven measured activation energies of eliminations from silanes, halodisilanes and germanes in the gas, r²SCAN+rVV10 with zero-point terms was off by 0.18 eV on average (8%), and missed our mark on the changes between like reactions (0.28 eV off, or about 100% of their mean size). On those molecules ωB97M-V (7%) and CCSD(T) (5%) met our marks. The highest step of one atom's removal didn't predict the measured activation energies of eight whole etches of Si and SiO₂, and missed our mark. Three of those, all by halogens or their atoms, had a stage for which no path to a stable product was found, and the other five were off by 0.8 eV on average (about 80%). These checks, and any counts of repeated searches, are from calculations in our DFT code, another code. The quickest 26 of 28 steps that were searched afresh in both codes had the same sort of outcome, though in one a search found only a part of the path. Their r²SCAN+rVV10 barriers and other energies differed by a mean 0.018 eV (under 2%), and by at most 0.05 eV but for two reaction energies (0.13 and 0.28 eV), whose searches probably found different products. The other 2 weren't compared. RPBE has no dispersion term, so can put a state that dispersion binds, as it does a large adsorbed molecule, far too high. The methods' agreement is therefore also counted without it. A value “on a cluster” is a hybrid's on the slab, corrected to the named method on a cluster that is cut from it, and so isn't independent of that hybrid's."], "members": [{"member": "0, (*Si)(*SiH)₂Si(OH), bond to *Si (a back bond)", "r²SCAN+rVV10": 1.47, "CCSD(T) on a cluster": 1.59, "HSE06-D3(BJ)": 1.48, "rev-vdW-DF2": 1.44, "RPBE": 1.63, "ωB97M-V on a cluster": 1.47}, {"member": "0, (*Si)(*SiH)₂Si(OH), bond to *SiH (a chain bond)", "r²SCAN+rVV10": 2.14, "CCSD(T) on a cluster": 2.47, "HSE06-D3(BJ)": 2.33, "rev-vdW-DF2": 2.05, "RPBE": 2.3, "ωB97M-V on a cluster": 2.39}, {"member": "1, (*Si)(*SiH)Si(OH)₂, bond to *Si (a back bond)", "note": "Earlier steps pressed their atoms into a tight place, and the value includes the relief of any strain there.", "r²SCAN+rVV10": 1.09, "CCSD(T) on a cluster": 1.23, "HSE06-D3(BJ)": 1.12, "rev-vdW-DF2": 1.1, "RPBE": 1.23, "ωB97M-V on a cluster": 1.13}, {"member": "1, (*Si)(*SiH)Si(OH)₂, bond to *SiH (a chain bond)", "note": "Earlier steps pressed their atoms into a tight place, and the value includes the relief of any strain there.", "r²SCAN+rVV10": 1.63, "CCSD(T) on a cluster": 1.91, "HSE06-D3(BJ)": 1.77, "rev-vdW-DF2": 1.63, "RPBE": 1.89, "ωB97M-V on a cluster": 1.8}, {"member": "2, (*Si)Si(OH)₃, bond to *Si (a back bond)", "note": "Earlier steps left its group in a pit, and the value includes the relief of any strain there.", "r²SCAN+rVV10": 1.14, "CCSD(T) on a cluster": 1.23, "HSE06-D3(BJ)": 1.16, "rev-vdW-DF2": 1.15, "RPBE": 1.25, "ωB97M-V on a cluster": 1.17}], "agreement": {"margin": 0.03, "all methods but CCSD(T) on a cluster and RPBE and ωB97M-V on a cluster": {"on_each_member's_sign": {"agree": 5, "disagree": 0}, "on_each_pair's_order": {"agree": 10, "disagree": 0}}, "all methods": {"on_each_member's_sign": {"agree": 5, "disagree": 0}, "on_each_pair's_order": {"agree": 9, "disagree": 0, "too_close_to_tell": 1}}, "HSE06-D3(BJ) against r²SCAN+rVV10": {"on_each_member's_sign": {"agree": 5, "disagree": 0}, "on_each_pair's_order": {"agree": 10, "disagree": 0}, "mean_difference": 0.078, "mean_absolute_difference_as_percent_of_the_mean_size": 5.2, "mean_absolute_difference_in_changes_between_members_as_percent_of_their_mean_size": 18.5}, "rev-vdW-DF2 against r²SCAN+rVV10": {"on_each_member's_sign": {"agree": 5, "disagree": 0}, "on_each_pair's_order": {"agree": 10, "disagree": 0}, "mean_difference": -0.02, "mean_absolute_difference_as_percent_of_the_mean_size": 1.9, "mean_absolute_difference_in_changes_between_members_as_percent_of_their_mean_size": 9.3}, "CCSD(T) on a cluster against r²SCAN+rVV10": {"on_each_member's_sign": {"agree": 5, "disagree": 0}, "on_each_pair's_order": {"agree": 9, "disagree": 0, "too_close_to_tell": 1}, "mean_difference": 0.192, "mean_absolute_difference_as_percent_of_the_mean_size": 12.9, "mean_absolute_difference_in_changes_between_members_as_percent_of_their_mean_size": 24.7}, "RPBE against r²SCAN+rVV10": {"on_each_member's_sign": {"agree": 5, "disagree": 0}, "on_each_pair's_order": {"agree": 9, "disagree": 0, "too_close_to_tell": 1}, "mean_difference": 0.166, "mean_absolute_difference_as_percent_of_the_mean_size": 11.1, "mean_absolute_difference_in_changes_between_members_as_percent_of_their_mean_size": 12.4}, "ωB97M-V on a cluster against r²SCAN+rVV10": {"on_each_member's_sign": {"agree": 5, "disagree": 0}, "on_each_pair's_order": {"agree": 10, "disagree": 0}, "mean_difference": 0.098, "mean_absolute_difference_as_percent_of_the_mean_size": 6.6, "mean_absolute_difference_in_changes_between_members_as_percent_of_their_mean_size": 24.7}}}, {"quantity": "the largest rise on the whole way from the reactants to the products, any desorption included, in eV", "methods_and_checks": ["Plane-wave PAW DFT on slabs in VASP 6.6.1, with no zero-point terms. A learned potential proposed the structures, r²SCAN+rVV10 converged them, and any other method is a single point on those. Where 17 saddles from the same search were set against experiments, mostly for small molecules on silicon and metals, r²SCAN+rVV10's energy from the gas was off by 0.38 eV on average (70% of their mean size), and too low in 16. Against seven measured activation energies of eliminations from silanes, halodisilanes and germanes in the gas, r²SCAN+rVV10 with zero-point terms was off by 0.18 eV on average (8%), and missed our mark on the changes between like reactions (0.28 eV off, or about 100% of their mean size). On those molecules ωB97M-V (7%) and CCSD(T) (5%) met our marks. The highest step of one atom's removal didn't predict the measured activation energies of eight whole etches of Si and SiO₂, and missed our mark. Three of those, all by halogens or their atoms, had a stage for which no path to a stable product was found, and the other five were off by 0.8 eV on average (about 80%). These checks, and any counts of repeated searches, are from calculations in our DFT code, another code. The quickest 26 of 28 steps that were searched afresh in both codes had the same sort of outcome, though in one a search found only a part of the path. Their r²SCAN+rVV10 barriers and other energies differed by a mean 0.018 eV (under 2%), and by at most 0.05 eV but for two reaction energies (0.13 and 0.28 eV), whose searches probably found different products. The other 2 weren't compared. RPBE has no dispersion term, so can put a state that dispersion binds, as it does a large adsorbed molecule, far too high. The methods' agreement is therefore also counted without it. A value “on a cluster” is a hybrid's on the slab, corrected to the named method on a cluster that is cut from it, and so isn't independent of that hybrid's."], "members": [{"member": "0, (*Si)(*SiH)₂Si(OH), bond to *Si (a back bond)", "r²SCAN+rVV10": 1.47, "CCSD(T) on a cluster": 1.59, "HSE06-D3(BJ)": 1.48, "rev-vdW-DF2": 1.44, "RPBE": 1.63, "ωB97M-V on a cluster": 1.47}, {"member": "0, (*Si)(*SiH)₂Si(OH), bond to *SiH (a chain bond)", "r²SCAN+rVV10": 2.14, "CCSD(T) on a cluster": 2.47, "HSE06-D3(BJ)": 2.33, "rev-vdW-DF2": 2.05, "RPBE": 2.3, "ωB97M-V on a cluster": 2.39}, {"member": "1, (*Si)(*SiH)Si(OH)₂, bond to *Si (a back bond)", "note": "Earlier steps pressed their atoms into a tight place, and the value includes the relief of any strain there.", "r²SCAN+rVV10": 1.09, "CCSD(T) on a cluster": 1.23, "HSE06-D3(BJ)": 1.12, "rev-vdW-DF2": 1.1, "RPBE": 1.23, "ωB97M-V on a cluster": 1.13}, {"member": "1, (*Si)(*SiH)Si(OH)₂, bond to *SiH (a chain bond)", "note": "Earlier steps pressed their atoms into a tight place, and the value includes the relief of any strain there.", "r²SCAN+rVV10": 1.63, "CCSD(T) on a cluster": 1.91, "HSE06-D3(BJ)": 1.77, "rev-vdW-DF2": 1.63, "RPBE": 1.89, "ωB97M-V on a cluster": 1.8}, {"member": "2, (*Si)Si(OH)₃, bond to *Si (a back bond)", "note": "Earlier steps left its group in a pit, and the value includes the relief of any strain there.", "r²SCAN+rVV10": 1.14, "CCSD(T) on a cluster": 1.23, "HSE06-D3(BJ)": 1.16, "rev-vdW-DF2": 1.15, "RPBE": 1.25, "ωB97M-V on a cluster": 1.17}], "agreement": {"margin": 0.03, "all methods but CCSD(T) on a cluster and RPBE and ωB97M-V on a cluster": {"on_each_member's_sign": {"agree": 5, "disagree": 0}, "on_each_pair's_order": {"agree": 10, "disagree": 0}}, "all methods": {"on_each_member's_sign": {"agree": 5, "disagree": 0}, "on_each_pair's_order": {"agree": 9, "disagree": 0, "too_close_to_tell": 1}}, "HSE06-D3(BJ) against r²SCAN+rVV10": {"on_each_member's_sign": {"agree": 5, "disagree": 0}, "on_each_pair's_order": {"agree": 10, "disagree": 0}, "mean_difference": 0.078, "mean_absolute_difference_as_percent_of_the_mean_size": 5.2, "mean_absolute_difference_in_changes_between_members_as_percent_of_their_mean_size": 18.5}, "rev-vdW-DF2 against r²SCAN+rVV10": {"on_each_member's_sign": {"agree": 5, "disagree": 0}, "on_each_pair's_order": {"agree": 10, "disagree": 0}, "mean_difference": -0.02, "mean_absolute_difference_as_percent_of_the_mean_size": 1.9, "mean_absolute_difference_in_changes_between_members_as_percent_of_their_mean_size": 9.3}, "CCSD(T) on a cluster against r²SCAN+rVV10": {"on_each_member's_sign": {"agree": 5, "disagree": 0}, "on_each_pair's_order": {"agree": 9, "disagree": 0, "too_close_to_tell": 1}, "mean_difference": 0.192, "mean_absolute_difference_as_percent_of_the_mean_size": 12.9, "mean_absolute_difference_in_changes_between_members_as_percent_of_their_mean_size": 24.7}, "RPBE against r²SCAN+rVV10": {"on_each_member's_sign": {"agree": 5, "disagree": 0}, "on_each_pair's_order": {"agree": 9, "disagree": 0, "too_close_to_tell": 1}, "mean_difference": 0.166, "mean_absolute_difference_as_percent_of_the_mean_size": 11.1, "mean_absolute_difference_in_changes_between_members_as_percent_of_their_mean_size": 12.4}, "ωB97M-V on a cluster against r²SCAN+rVV10": {"on_each_member's_sign": {"agree": 5, "disagree": 0}, "on_each_pair's_order": {"agree": 10, "disagree": 0}, "mean_difference": 0.098, "mean_absolute_difference_as_percent_of_the_mean_size": 6.6, "mean_absolute_difference_in_changes_between_members_as_percent_of_their_mean_size": 24.7}}}, {"quantity": "the saddle's energy from the gas, in eV", "methods_and_checks": ["Plane-wave PAW DFT on slabs in VASP 6.6.1, with no zero-point terms. A learned potential proposed the structures, r²SCAN+rVV10 converged them, and any other method is a single point on those. Where 17 saddles from the same search were set against experiments, mostly for small molecules on silicon and metals, r²SCAN+rVV10's energy from the gas was off by 0.38 eV on average (70% of their mean size), and too low in 16. Against seven measured activation energies of eliminations from silanes, halodisilanes and germanes in the gas, r²SCAN+rVV10 with zero-point terms was off by 0.18 eV on average (8%), and missed our mark on the changes between like reactions (0.28 eV off, or about 100% of their mean size). On those molecules ωB97M-V (7%) and CCSD(T) (5%) met our marks. The highest step of one atom's removal didn't predict the measured activation energies of eight whole etches of Si and SiO₂, and missed our mark. Three of those, all by halogens or their atoms, had a stage for which no path to a stable product was found, and the other five were off by 0.8 eV on average (about 80%). These checks, and any counts of repeated searches, are from calculations in our DFT code, another code. The quickest 26 of 28 steps that were searched afresh in both codes had the same sort of outcome, though in one a search found only a part of the path. Their r²SCAN+rVV10 barriers and other energies differed by a mean 0.018 eV (under 2%), and by at most 0.05 eV but for two reaction energies (0.13 and 0.28 eV), whose searches probably found different products. The other 2 weren't compared. RPBE has no dispersion term, so can put a state that dispersion binds, as it does a large adsorbed molecule, far too high. The methods' agreement is therefore also counted without it. A value “on a cluster” is a hybrid's on the slab, corrected to the named method on a cluster that is cut from it, and so isn't independent of that hybrid's."], "members": [{"member": "0, (*Si)(*SiH)₂Si(OH), bond to *Si (a back bond)", "r²SCAN+rVV10": 1.07, "CCSD(T) on a cluster": 1.26, "HSE06-D3(BJ)": 1.11, "rev-vdW-DF2": 1.06, "RPBE": 1.48, "ωB97M-V on a cluster": 1.13}, {"member": "0, (*Si)(*SiH)₂Si(OH), bond to *SiH (a chain bond)", "r²SCAN+rVV10": 1.76, "CCSD(T) on a cluster": 2.16, "HSE06-D3(BJ)": 1.98, "rev-vdW-DF2": 1.71, "RPBE": 2.19, "ωB97M-V on a cluster": 2.06}, {"member": "1, (*Si)(*SiH)Si(OH)₂, bond to *Si (a back bond)", "note": "Earlier steps pressed their atoms into a tight place, and the value includes the relief of any strain there.", "r²SCAN+rVV10": 0.58, "CCSD(T) on a cluster": 0.79, "HSE06-D3(BJ)": 0.64, "rev-vdW-DF2": 0.62, "RPBE": 1.03, "ωB97M-V on a cluster": 0.67}, {"member": "1, (*Si)(*SiH)Si(OH)₂, bond to *SiH (a chain bond)", "note": "Earlier steps pressed their atoms into a tight place, and the value includes the relief of any strain there.", "r²SCAN+rVV10": 1.14, "CCSD(T) on a cluster": 1.49, "HSE06-D3(BJ)": 1.31, "rev-vdW-DF2": 1.17, "RPBE": 1.69, "ωB97M-V on a cluster": 1.37}, {"member": "2, (*Si)Si(OH)₃, bond to *Si (a back bond)", "note": "Earlier steps left its group in a pit, and the value includes the relief of any strain there.", "r²SCAN+rVV10": 0.63, "CCSD(T) on a cluster": 0.79, "HSE06-D3(BJ)": 0.69, "rev-vdW-DF2": 0.68, "RPBE": 1.07, "ωB97M-V on a cluster": 0.71}], "agreement": {"margin": 0.03, "all methods but CCSD(T) on a cluster and RPBE and ωB97M-V on a cluster": {"on_each_member's_sign": {"agree": 5, "disagree": 0}, "on_each_pair's_order": {"agree": 10, "disagree": 0}}, "all methods": {"on_each_member's_sign": {"agree": 5, "disagree": 0}, "on_each_pair's_order": {"agree": 9, "disagree": 0, "too_close_to_tell": 1}}, "HSE06-D3(BJ) against r²SCAN+rVV10": {"on_each_member's_sign": {"agree": 5, "disagree": 0}, "on_each_pair's_order": {"agree": 10, "disagree": 0}, "mean_difference": 0.11, "mean_absolute_difference_as_percent_of_the_mean_size": 10.6, "mean_absolute_difference_in_changes_between_members_as_percent_of_their_mean_size": 16.4}, "rev-vdW-DF2 against r²SCAN+rVV10": {"on_each_member's_sign": {"agree": 5, "disagree": 0}, "on_each_pair's_order": {"agree": 10, "disagree": 0}, "mean_difference": 0.012, "mean_absolute_difference_as_percent_of_the_mean_size": 3.5, "mean_absolute_difference_in_changes_between_members_as_percent_of_their_mean_size": 8.7}, "CCSD(T) on a cluster against r²SCAN+rVV10": {"on_each_member's_sign": {"agree": 5, "disagree": 0}, "on_each_pair's_order": {"agree": 9, "disagree": 0, "too_close_to_tell": 1}, "mean_difference": 0.262, "mean_absolute_difference_as_percent_of_the_mean_size": 25.3, "mean_absolute_difference_in_changes_between_members_as_percent_of_their_mean_size": 22.3}, "RPBE against r²SCAN+rVV10": {"on_each_member's_sign": {"agree": 5, "disagree": 0}, "on_each_pair's_order": {"agree": 10, "disagree": 0}, "mean_difference": 0.456, "mean_absolute_difference_as_percent_of_the_mean_size": 44.0, "mean_absolute_difference_in_changes_between_members_as_percent_of_their_mean_size": 10.5}, "ωB97M-V on a cluster against r²SCAN+rVV10": {"on_each_member's_sign": {"agree": 5, "disagree": 0}, "on_each_pair's_order": {"agree": 10, "disagree": 0}, "mean_difference": 0.152, "mean_absolute_difference_as_percent_of_the_mean_size": 14.7, "mean_absolute_difference_in_changes_between_members_as_percent_of_their_mean_size": 22.0}}}, {"quantity": "the adsorption energy, in eV", "methods_and_checks": ["Plane-wave PAW DFT on slabs in VASP 6.6.1, with no zero-point terms. A learned potential proposed the structures, r²SCAN+rVV10 converged them, and any other method is a single point on those. Where 17 saddles from the same search were set against experiments, mostly for small molecules on silicon and metals, r²SCAN+rVV10's energy from the gas was off by 0.38 eV on average (70% of their mean size), and too low in 16. Against seven measured activation energies of eliminations from silanes, halodisilanes and germanes in the gas, r²SCAN+rVV10 with zero-point terms was off by 0.18 eV on average (8%), and missed our mark on the changes between like reactions (0.28 eV off, or about 100% of their mean size). On those molecules ωB97M-V (7%) and CCSD(T) (5%) met our marks. The highest step of one atom's removal didn't predict the measured activation energies of eight whole etches of Si and SiO₂, and missed our mark. Three of those, all by halogens or their atoms, had a stage for which no path to a stable product was found, and the other five were off by 0.8 eV on average (about 80%). These checks, and any counts of repeated searches, are from calculations in our DFT code, another code. The quickest 26 of 28 steps that were searched afresh in both codes had the same sort of outcome, though in one a search found only a part of the path. Their r²SCAN+rVV10 barriers and other energies differed by a mean 0.018 eV (under 2%), and by at most 0.05 eV but for two reaction energies (0.13 and 0.28 eV), whose searches probably found different products. The other 2 weren't compared. RPBE has no dispersion term, so can put a state that dispersion binds, as it does a large adsorbed molecule, far too high. The methods' agreement is therefore also counted without it. A value “on a cluster” is a hybrid's on the slab, corrected to the named method on a cluster that is cut from it, and so isn't independent of that hybrid's."], "members": [{"member": "0, (*Si)(*SiH)₂Si(OH), bond to *Si (a back bond)", "r²SCAN+rVV10": -0.4, "CCSD(T) on a cluster": -0.33, "HSE06-D3(BJ)": -0.37, "rev-vdW-DF2": -0.38, "RPBE": -0.15, "ωB97M-V on a cluster": -0.34}, {"member": "0, (*Si)(*SiH)₂Si(OH), bond to *SiH (a chain bond)", "r²SCAN+rVV10": -0.37, "CCSD(T) on a cluster": -0.31, "HSE06-D3(BJ)": -0.34, "rev-vdW-DF2": -0.34, "RPBE": -0.12, "ωB97M-V on a cluster": -0.33}, {"member": "1, (*Si)(*SiH)Si(OH)₂, bond to *Si (a back bond)", "note": "Earlier steps pressed their atoms into a tight place, and the value includes the relief of any strain there.", "r²SCAN+rVV10": -0.51, "CCSD(T) on a cluster": -0.45, "HSE06-D3(BJ)": -0.47, "rev-vdW-DF2": -0.48, "RPBE": -0.2, "ωB97M-V on a cluster": -0.45}, {"member": "1, (*Si)(*SiH)Si(OH)₂, bond to *SiH (a chain bond)", "note": "Earlier steps pressed their atoms into a tight place, and the value includes the relief of any strain there.", "r²SCAN+rVV10": -0.49, "CCSD(T) on a cluster": -0.42, "HSE06-D3(BJ)": -0.46, "rev-vdW-DF2": -0.47, "RPBE": -0.2, "ωB97M-V on a cluster": -0.44}, {"member": "2, (*Si)Si(OH)₃, bond to *Si (a back bond)", "note": "Earlier steps left its group in a pit, and the value includes the relief of any strain there.", "r²SCAN+rVV10": -0.51, "CCSD(T) on a cluster": -0.44, "HSE06-D3(BJ)": -0.47, "rev-vdW-DF2": -0.47, "RPBE": -0.18, "ωB97M-V on a cluster": -0.46}], "agreement": {"margin": 0.03, "all methods but CCSD(T) on a cluster and RPBE and ωB97M-V on a cluster": {"on_each_member's_sign": {"agree": 5, "disagree": 0}, "on_each_pair's_order": {"agree": 6, "disagree": 0, "too_close_to_tell": 4}}, "all methods": {"on_each_member's_sign": {"agree": 5, "disagree": 0}, "on_each_pair's_order": {"agree": 5, "disagree": 0, "too_close_to_tell": 5}}, "HSE06-D3(BJ) against r²SCAN+rVV10": {"on_each_member's_sign": {"agree": 5, "disagree": 0}, "on_each_pair's_order": {"agree": 6, "disagree": 0, "too_close_to_tell": 4}, "mean_difference": 0.034, "mean_absolute_difference_as_percent_of_the_mean_size": 7.5, "mean_absolute_difference_in_changes_between_members_as_percent_of_their_mean_size": 7.7}, "rev-vdW-DF2 against r²SCAN+rVV10": {"on_each_member's_sign": {"agree": 5, "disagree": 0}, "on_each_pair's_order": {"agree": 6, "disagree": 0, "too_close_to_tell": 4}, "mean_difference": 0.028, "mean_absolute_difference_as_percent_of_the_mean_size": 6.1, "mean_absolute_difference_in_changes_between_members_as_percent_of_their_mean_size": 12.8}, "CCSD(T) on a cluster against r²SCAN+rVV10": {"on_each_member's_sign": {"agree": 5, "disagree": 0}, "on_each_pair's_order": {"agree": 6, "disagree": 0, "too_close_to_tell": 4}, "mean_difference": 0.066, "mean_absolute_difference_as_percent_of_the_mean_size": 14.5, "mean_absolute_difference_in_changes_between_members_as_percent_of_their_mean_size": 7.7}, "RPBE against r²SCAN+rVV10": {"on_each_member's_sign": {"agree": 5, "disagree": 0}, "on_each_pair's_order": {"agree": 5, "disagree": 0, "too_close_to_tell": 5}, "mean_difference": 0.286, "mean_absolute_difference_as_percent_of_the_mean_size": 62.7, "mean_absolute_difference_in_changes_between_members_as_percent_of_their_mean_size": 56.4}, "ωB97M-V on a cluster against r²SCAN+rVV10": {"on_each_member's_sign": {"agree": 5, "disagree": 0}, "on_each_pair's_order": {"agree": 6, "disagree": 0, "too_close_to_tell": 4}, "mean_difference": 0.052, "mean_absolute_difference_as_percent_of_the_mean_size": 11.4, "mean_absolute_difference_in_changes_between_members_as_percent_of_their_mean_size": 12.8}}}, {"quantity": "the reaction energy, in eV", "methods_and_checks": ["Plane-wave PAW DFT on slabs in VASP 6.6.1, with no zero-point terms. A learned potential proposed the structures, r²SCAN+rVV10 converged them, and any other method is a single point on those. Where 17 saddles from the same search were set against experiments, mostly for small molecules on silicon and metals, r²SCAN+rVV10's energy from the gas was off by 0.38 eV on average (70% of their mean size), and too low in 16. Against seven measured activation energies of eliminations from silanes, halodisilanes and germanes in the gas, r²SCAN+rVV10 with zero-point terms was off by 0.18 eV on average (8%), and missed our mark on the changes between like reactions (0.28 eV off, or about 100% of their mean size). On those molecules ωB97M-V (7%) and CCSD(T) (5%) met our marks. The highest step of one atom's removal didn't predict the measured activation energies of eight whole etches of Si and SiO₂, and missed our mark. Three of those, all by halogens or their atoms, had a stage for which no path to a stable product was found, and the other five were off by 0.8 eV on average (about 80%). These checks, and any counts of repeated searches, are from calculations in our DFT code, another code. The quickest 26 of 28 steps that were searched afresh in both codes had the same sort of outcome, though in one a search found only a part of the path. Their r²SCAN+rVV10 barriers and other energies differed by a mean 0.018 eV (under 2%), and by at most 0.05 eV but for two reaction energies (0.13 and 0.28 eV), whose searches probably found different products. The other 2 weren't compared. RPBE has no dispersion term, so can put a state that dispersion binds, as it does a large adsorbed molecule, far too high. The methods' agreement is therefore also counted without it. A value “on a cluster” is a hybrid's on the slab, corrected to the named method on a cluster that is cut from it, and so isn't independent of that hybrid's."], "members": [{"member": "0, (*Si)(*SiH)₂Si(OH), bond to *Si (a back bond)", "r²SCAN+rVV10": -0.53, "CCSD(T) on a cluster": -0.46, "HSE06-D3(BJ)": -0.33, "rev-vdW-DF2": -0.44, "RPBE": -0.15, "ωB97M-V on a cluster": -0.54}, {"member": "0, (*Si)(*SiH)₂Si(OH), bond to *SiH (a chain bond)", "note": "It's to the lowest product found. The path's own is +0.22 eV in r²SCAN+rVV10.", "r²SCAN+rVV10": 0.1, "HSE06-D3(BJ)": 0.23, "rev-vdW-DF2": 0.21, "RPBE": 0.83}, {"member": "1, (*Si)(*SiH)Si(OH)₂, bond to *Si (a back bond)", "note": "Earlier steps pressed their atoms into a tight place, and the value includes the relief of any strain there.", "r²SCAN+rVV10": -1.62, "CCSD(T) on a cluster": -1.53, "HSE06-D3(BJ)": -1.37, "rev-vdW-DF2": -1.44, "RPBE": -1.45, "ωB97M-V on a cluster": -1.58}, {"member": "1, (*Si)(*SiH)Si(OH)₂, bond to *SiH (a chain bond)", "note": "Earlier steps pressed their atoms into a tight place, and the value includes the relief of any strain there.", "r²SCAN+rVV10": -0.34, "CCSD(T) on a cluster": -0.41, "HSE06-D3(BJ)": -0.19, "rev-vdW-DF2": -0.21, "RPBE": 0.44, "ωB97M-V on a cluster": -0.48}, {"member": "2, (*Si)Si(OH)₃, bond to *Si (a back bond)", "note": "Earlier steps left its group in a pit, and the value includes the relief of any strain there.", "r²SCAN+rVV10": -2.49, "CCSD(T) on a cluster": -2.45, "HSE06-D3(BJ)": -2.23, "rev-vdW-DF2": -2.32, "RPBE": -3.36, "ωB97M-V on a cluster": -2.47}], "agreement": {"margin": 0.03, "all methods but CCSD(T) on a cluster and RPBE and ωB97M-V on a cluster": {"on_each_member's_sign": {"agree": 5, "disagree": 0}, "on_each_pair's_order": {"agree": 10, "disagree": 0}}, "all methods": {"on_each_member's_sign": {"agree": 4, "disagree": 1}, "on_each_pair's_order": {"agree": 10, "disagree": 0}}, "HSE06-D3(BJ) against r²SCAN+rVV10": {"on_each_member's_sign": {"agree": 5, "disagree": 0}, "on_each_pair's_order": {"agree": 10, "disagree": 0}, "mean_difference": 0.198, "mean_absolute_difference_as_percent_of_the_mean_size": 19.5, "mean_absolute_difference_in_changes_between_members_as_percent_of_their_mean_size": 5.6}, "rev-vdW-DF2 against r²SCAN+rVV10": {"on_each_member's_sign": {"agree": 5, "disagree": 0}, "on_each_pair's_order": {"agree": 10, "disagree": 0}, "mean_difference": 0.136, "mean_absolute_difference_as_percent_of_the_mean_size": 13.4, "mean_absolute_difference_in_changes_between_members_as_percent_of_their_mean_size": 3.7}, "RPBE against r²SCAN+rVV10": {"on_each_member's_sign": {"agree": 4, "disagree": 1}, "on_each_pair's_order": {"agree": 10, "disagree": 0}, "mean_difference": 0.238, "mean_absolute_difference_as_percent_of_the_mean_size": 57.7, "mean_absolute_difference_in_changes_between_members_as_percent_of_their_mean_size": 59.8}, "CCSD(T) on a cluster against r²SCAN+rVV10": {"on_each_member's_sign": {"agree": 4, "disagree": 0}, "on_each_pair's_order": {"agree": 6, "disagree": 0}, "mean_difference": 0.0325, "mean_absolute_difference_as_percent_of_the_mean_size": 5.4, "mean_absolute_difference_in_changes_between_members_as_percent_of_their_mean_size": 6.8}, "ωB97M-V on a cluster against r²SCAN+rVV10": {"on_each_member's_sign": {"agree": 4, "disagree": 0}, "on_each_pair's_order": {"agree": 6, "disagree": 0}, "mean_difference": -0.0225, "mean_absolute_difference_as_percent_of_the_mean_size": 4.2, "mean_absolute_difference_in_changes_between_members_as_percent_of_their_mean_size": 7.6}}}]}